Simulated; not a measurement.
{"formula": "GaSnO(BO3)", "space_group": "Pnma", "property": "refractive index and optical absorption", "method": {"name": "r²SCAN by independent particles, moved to HSE06's gap, without excitons, local fields, phonons or spin–orbit coupling", "program": "dft", "known_error": "In our tests on 54 crystals with direct gaps over 1.2 eV, it missed the refractive index measured below the gap by 3% on average, while Abbe numbers were about a quarter too high, and absorption near the edge was often only half the measured."}, "notes": ["Local fields, which are strong in a molecule or a molecular ion, would lower the index most along its bonds, and can halve the birefringence.", "The onsets share the error of HSE06's gap. In our tests on 31 oxides and halides of Zn, Cd, Ga, In, Ge, Sn or Sb, HSE06's gap was nearly always narrower than the measured one, by 0.55 eV on average.", "Coordinates of k are in the reciprocal axes of the conventional cell.", "The remaining notes are on the crystal's structure and ground state.", "The gap in r²SCAN is typically 20 to 30% too narrow, by our tests."], "structure": {"cell": {"a": 7.317, "b": 5.842, "c": 7.918}, "sites": [["Ga", "4a", 0, 0, 0], ["Sn", "4c", 0.0953, 0.25, 0.3589], ["B", "4c", 0.278, 0.25, 0.7699], ["O", "4c", 0.1655, 0.25, 0.908], ["O", "4c", 0.4018, 0.25, 0.3738], ["O", "8d", 0.1637, 0.5456, 0.2001]], "relaxed_in": "r²SCAN", "starting_structure": "a guess, made by putting other elements into another crystal's structure, and relaxing or resizing it with learned potentials"}, "values": {"refractive_index_at_long_wavelengths": 2.0, "electronic_permittivity": 4.01, "refractive_index_at_589_nm": 2.07, "refractive_index_at_589_nm_by_polarisation": {"along a": 2.0, "along b": 2.17, "along c": 2.03}, "birefringence_at_long_wavelengths": 0.134, "birefringence_at_589_nm": 0.168, "abbe_number": 21, "onset_of_direct_absorption_at_1_per_μm_eV": 4.47, "onset_above_band_gap_eV": 0.5, "onset_of_direct_absorption_at_10_per_μm_eV": 4.5, "direct_absorption_at_589_nm_per_μm": 0, "efficiency_of_an_ideal_solar_cell_0.5_μm_thick_by_direct_absorption_percent": 0.0}, "ground_state": {"method": "r²SCAN", "program": "dft", "energy_above_hull_meV_per_atom": 0, "magnetic_order": "none"}, "notes_on_the_results": {"notes": ["Every transition is moved up by 0.54 eV, which makes the least direct gap 4.06 eV, as in HSE06. The band gap in HSE06 is 3.96 eV, and without phonons nothing is absorbed between the two.", "The transition across r²SCAN's least direct gap, at a point near k = (0, 0.13, 0), is forbidden or nearly so: its Kane energy 2|p|²/m is under 0.01 eV. The first transition at that point whose mean Kane energy is 1 eV or more lies 0.47 eV higher.", "Direct absorption that is under 1 per μm, but can still matter in a thick piece, begins at the least direct gap of 4.06 eV.", "Some polarisation reaches 1 per μm at 4.16 eV, and at 4.50 eV all of them do, a spread of 0.34 eV. By axis, it is first reached at 4.16 eV along a, 4.47 eV along b and 4.50 eV along c.", "Up to 11 eV, the mean ε₂, smoothed, has peaks of 6.0 at 4.6 eV, 3.6 at 6.0 eV, 3.5 at 7.4 eV and 3.9 at 9.5 eV."]}, "run_times": {"this_property": ["HSE06 single point with band energies (28 atoms, 16 k-points, bands at 3 k-points): 36 s on 16 vCPUs (AMD EPYC).", "r²SCAN single point with independent-particle optics, 2 runs (28 atoms, 48 k-points): 31 s (1 k-point for the optics, 46 empty bands) and 10 min (77 empty bands) on 4 vCPUs (AMD EPYC).", "Together these used 52 vCPU-minutes."]}}